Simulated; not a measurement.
{"formula": "C10H12AgN5O3", "space_group": "C2/c", "property": "Bader charges", "method": {"name": "r²SCAN+rVV10, with Bader's analysis of the density", "program": "our DFT code", "known_error": "In our tests on over 100 crystals, our DFT code's and VASP's mean charges of an element differed by 0.01 e in the median, and by about 0.3 e at most, in perchlorates, where our DFT code's match a calculation with all the electrons."}, "notes": ["Sites are numbered by element in the order of the structure's list, and are given only where an element's atoms differ by 0.05 e or more.", "A Bader charge is not an oxidation state: in a salt it's usually smaller, and in an alloy it also counts how the atoms share the space.", "Our own script averages the atoms' charges, and gives any maximum of the density on a bond between two like atoms of a non-metal or metalloid to those atoms.", "The remaining notes are on the crystal's structure and ground state.", "r²SCAN+rVV10 puts Cu's and Ag's filled d levels too high, so such a compound's gap is typically 0.6 to 1.1 eV too narrow, and can close."], "values": {"mean_charges_e": {"Ag": 0.59, "C": 0.31, "O": -0.59, "N": -0.88, "H": 0.21}, "charges_of_unlike_sites_e": {"C1": 0.52, "C2": -0.02, "C3": 0.54, "C4": 0.51, "C5": -0.01, "N1": 0.87, "N2": -1.31, "N3": -1.32, "H1": 0.09, "H2": 0.06, "H3": 0.46, "H4": 0.07, "H5": 0.49, "H6": 0.06}, "mean_basin_volumes_Å3": {"Ag": 24.1, "C": 9.7, "O": 15.3, "N": 13.2, "H": 5.5}}, "structure": {"cell": {"a": 6.959, "b": 11.959, "c": 14.774, "beta": 94.24}, "sites": [["Ag", "4e", 0, 0.1073, 0.25], ["C", "8f", 0.0007, 0.1951, 0.4408], ["C", "8f", 0.0299, 0.2021, 0.5335], ["C", "8f", 0.1548, 0.1257, 0.5806], ["C", "8f", 0.2054, 0.0451, 0.435], ["C", "8f", 0.2441, 0.0456, 0.5276], ["O", "4e", 0, 0.509, 0.25], ["O", "8f", 0.1298, 0.3334, 0.7954], ["N", "4e", 0, 0.6143, 0.25], ["N", "8f", 0.0851, 0.1181, 0.3902], ["N", "8f", 0.1856, 0.1269, 0.6716], ["H", "8f", 0.0422, 0.2661, 0.9298], ["H", "8f", 0.0957, 0.2531, 0.0961], ["H", "8f", 0.1417, 0.1928, 0.7077], ["H", "8f", 0.1599, 0.4837, 0.9402], ["H", "8f", 0.211, 0.4239, 0.2988], ["H", "8f", 0.2281, 0.4835, 0.1066]], "relaxed_in": "r²SCAN+rVV10", "starting_structure": "a measured one from the Crystallography Open Database"}, "ground_state": {"method": "r²SCAN+rVV10", "program": "our DFT code", "energy_above_hull_meV_per_atom": 309, "magnetic_order": "none"}, "notes_on_the_results": {"notes": ["The basins leave out 2% of the cell, where the density is under 0.001 electrons per bohr³.", "The remaining notes are on the crystal's structure and ground state.", "Its volume ends 7% smaller than in the measured structure from which it began. The calculation leaves out thermal and zero-point expansion."]}, "run_times": {"this_property": ["Our DFT code, r²SCAN+rVV10 single point with Bader charges (62 atoms, 75 k-points): 20 s on 16 vCPUs (AMD EPYC)."]}}